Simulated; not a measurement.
{"formula": "Ru5PdGa6", "space_group": "Immm", "property": "Mössbauer parameters", "of": {"nucleus": "99Ru"}, "method": {"name": "r²SCAN", "program": "dft", "known_error": "In our tests its isomer shifts missed 11 measured ones by 0.06 mm/s on average, of a range of 1.9."}, "notes": ["The parameters are for atoms at rest. Velocities are for the γ ray of 89.4 keV. The coupling is eQVzz, for the excited level's tabulated quadrupole moment Q of +231 mb (Stone, IAEA, INDC(NDS)-0833, 2021). A site's number counts its element's sites in the structure's order.", "The isomer shift is against Ru metal, from the density at the nucleus by a straight line that is fitted to the measured shifts of 11 sites. Four of those are complex ions, which we calculated in salts of our own choice. We haven't compared this nucleus's calculated couplings with measured ones."], "values": {"sites": {"Ru1": {"isomer_shift_mm_per_s": -0.63, "quadrupole_coupling_mm_per_s": 0.5, "Vzz_1e21_V_per_m2": 6.47, "asymmetry": 0.12, "Vzz_axis": "along b"}, "Ru2": {"isomer_shift_mm_per_s": -0.65, "quadrupole_coupling_mm_per_s": -0.24, "Vzz_1e21_V_per_m2": -3.05, "asymmetry": 0.11, "Vzz_axis": "along b"}, "Ru3": {"isomer_shift_mm_per_s": -0.61, "quadrupole_coupling_mm_per_s": -0.08, "Vzz_1e21_V_per_m2": -0.98, "asymmetry": 0.71, "Vzz_axis": "along b"}}, "mean_isomer_shift_mm_per_s": -0.63}, "structure": {"cell": {"a": 4.247, "b": 6.026, "c": 12.739}, "sites": [["Ru", "2a", 0, 0, 0], ["Ru", "4i", 0, 0, 0.3417], ["Ru", "4j", 0.5, 0, 0.1695], ["Pd", "2d", 0.5, 0, 0.5], ["Ga", "4h", 0, 0.2628, 0.5], ["Ga", "8l", 0, 0.2435, 0.1703]], "relaxed_in": "r²SCAN", "starting_structure": "a calculated one from the Alexandria database"}, "ground_state": {"method": "r²SCAN", "program": "dft", "energy_above_hull_meV_per_atom": 1, "magnetic_order": "none"}, "notes_on_the_results": {"notes": ["At Ru3, a coarser mesh of k-points changes the quadrupole coupling by 0.01 mm/s.", "By Löwdin's projections, Ru1's d orbitals hold 7.58 electrons, and dxy + dx²−y² − (dxz + dyz)/2 − dz² is 0.00, with z along the axis of Vzz; Ru2's d orbitals hold 7.58 electrons, and dxy + dx²−y² − (dxz + dyz)/2 − dz² is −0.01, with z along the axis of Vzz; Ru3's d orbitals hold 7.56 electrons, and dxy + dx²−y² − (dxz + dyz)/2 − dz² is −0.02, with z along the axis of Vzz. These counts move charge from anions to cations, so they compare only between sites with like neighbours, and to about 0.03 electron. A positive imbalance makes Vzz more positive, but uneven p orbitals, which aren't counted, often outweigh it."]}, "run_times": {"this_property": ["r²SCAN single point with electric field gradients (12 atoms, 1,125 k-points): 19 s on 16 vCPUs (AMD EPYC).", "r²SCAN single point with electric field gradients (12 atoms, 540 k-points): 34 s on 4 vCPUs (AMD EPYC).", "r²SCAN single point (12 atoms, 540 k-points): 56 s on 4 vCPUs (AMD EPYC).", "Together these used 11 vCPU-minutes."]}}